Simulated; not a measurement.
{"formula": "Ca2Pd3CuSi4", "space_group": "P-4m2", "property": "Bader charges", "method": {"name": "r²SCAN, with Bader's analysis of the density", "program": "our DFT code", "known_error": "In our tests on over 100 crystals, our DFT code's and VASP's mean charges of an element differed by 0.01 e in the median, and by about 0.3 e at most, in perchlorates, where our DFT code's match a calculation with all the electrons."}, "notes": ["Sites are numbered by element in the order of the structure's list, and are given only where an element's atoms differ by 0.05 e or more.", "A Bader charge is not an oxidation state: in a salt it's usually smaller, and in an alloy it also counts how the atoms share the space.", "Our own script averages the atoms' charges, and gives any maximum of the density on a bond between two like atoms of a non-metal or metalloid to those atoms.", "Electrons between the atoms, as in an electride, count as an atom's unless the density has a maximum there."], "values": {"mean_charges_e": {"Ca": 1.41, "Pd": -1.17, "Cu": -0.23, "Si": 0.23}, "charges_of_unlike_sites_e": {"Pd1": -0.96, "Pd2": -1.27, "Si1": 0.42, "Si2": 0.41, "Si3": 0.04}, "mean_basin_volumes_Å3": {"Ca": 13.1, "Pd": 21.7, "Cu": 15.1, "Si": 16.3}}, "structure": {"cell": {"a": 4.14, "c": 10.016}, "sites": [["Ca", "2g", 0, 0.5, 0.2483], ["Pd", "1a", 0, 0, 0], ["Pd", "2g", 0, 0.5, 0.6292], ["Cu", "1b", 0.5, 0.5, 0], ["Si", "1c", 0.5, 0.5, 0.5], ["Si", "1d", 0, 0, 0.5], ["Si", "2g", 0, 0.5, 0.8736]], "relaxed_in": "r²SCAN", "starting_structure": "a calculated one from the Alexandria database"}, "ground_state": {"method": "r²SCAN", "program": "our DFT code", "energy_above_hull_meV_per_atom": 62, "magnetic_order": "none"}, "run_times": {"this_property": ["Our DFT code, r²SCAN single point with Bader charges (10 atoms, 576 k-points): 54 s on 4 vCPUs (AMD EPYC)."]}}